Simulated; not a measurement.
{"formula": "Ni3(AsO4)2", "space_group": "P2_1/c", "property": "band gap and magnetic moments under pressure", "method": {"name": "r²SCAN+U (U = 2.4 eV on Ni), from cells of slightly less and more volume with the shape and atoms relaxed, at 0 K", "program": "dft", "known_error": "In our tests of r²SCAN on nine mostly stiff crystals without moments, the gap's dE/d ln V was on average 1.0 eV from the measured one and its dE/dP 7 meV per GPa, though a soft crystal's error per GPa can be many times that, and those tests say nothing of a magnet's slopes."}, "notes": ["The remaining notes are on the crystal's structure and ground state.", "In our tests on oxides of divalent Mn or Ni, the gap in r²SCAN with a U was mostly too narrow, by up to 1.8 eV.", "r²SCAN+U can choose the wrong magnetic order, or give one to a crystal that really has none."], "structure": {"cell": {"a": 5.776, "b": 9.574, "c": 10.203, "beta": 92.88}, "sites": [["Ni", "4e", 0.1162, 0.1348, 0.4657], ["Ni", "4e", 0.358, 0.1364, 0.216], ["Ni", "4e", 0.3614, 0.6228, 0.5578], ["As", "4e", 0.1254, 0.0561, 0.7953], ["As", "4e", 0.3663, 0.6565, 0.8812], ["O", "4e", 0.1139, 0.0044, 0.1325], ["O", "4e", 0.1179, 0.0072, 0.6356], ["O", "4e", 0.1327, 0.2329, 0.8057], ["O", "4e", 0.1553, 0.7326, 0.965], ["O", "4e", 0.368, 0.019, 0.3815], ["O", "4e", 0.3727, 0.5111, 0.3771], ["O", "4e", 0.3839, 0.7251, 0.729], ["O", "4e", 0.3969, 0.2444, 0.5468]], "relaxed_in": "r²SCAN+U (U = 2.4 eV on Ni)", "starting_structure": "a measured one from the Crystallography Open Database"}, "values": {"gap_slope_with_pressure_meV_per_GPa": 8.0, "gap_slope_with_log_volume_eV": -1.07, "least_direct_gap_slope_with_log_volume_eV": -1.05, "log_moment_slope_with_log_volume": 0.03, "hydrostatic_bulk_modulus_GPa": 134}, "ground_state": {"method": "r²SCAN+U", "program": "dft", "energy_above_hull_meV_per_atom": 0, "band_gap_eV": 3.23, "magnetic_order": "antiferromagnetic"}, "notes_on_the_results": {"notes": ["With 2% less and more volume (steps of 0.02 in ln V), and the shape and atoms relaxed, in the same magnetic order, the pressure changes by +2.81 and −2.56 GPa, which is a bulk modulus of 134 GPa. Each 1% of volume changes a by 0.35%, b by 0.29% and c by 0.35%, and the angles too.", "The r²SCAN+U gap changes by +19 meV when squeezed and by −23 meV when stretched, so dE/d ln V is −1.07 eV and dE/dP is 8.0 meV per GPa.", "The gap stays direct, so the least direct gap has nearly the same slope.", "The integral of the spin density's size, which is 0.45 μB per atom, changes by −0.07% when squeezed and by +0.07% when stretched, so d ln m/d ln V is 0.03."]}, "run_times": {"this_property": ["r²SCAN+U relaxation in a fixed cell, 7 runs (52 atoms, 72 k-points, spin-polarised): from 97 s (2 steps) to 8.5 min (4 steps) on 16 vCPUs, summing to 42 min.", "r²SCAN+U single point with band energies, 3 runs (52 atoms, 72 k-points, bands at 73 k-points, spin-polarised): 2.1 to 5.7 min each on 16 vCPUs, summing to 10 min.", "Together these used 14 vCPU-hours."]}}